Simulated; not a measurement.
{"formula": "Sr4Al6O12S", "space_group": "I-43m", "property": "surface energy and band edges", "of": {"face": "(3 1 0)", "terminations": ["OS (out of O2S), with O at 0.27 Å beneath it as cut", "O (out of O2S), with O at 0.25 Å beneath it as cut"]}, "method": {"name": "r²SCAN on a slab", "program": "dft"}, "notes": ["The cut shares one plane's atoms unevenly between the two sides, and a face that ends in a whole plane can have very different values.", "The cut breaks 7.4 Sr–O (2.47 to 3.07 Å), 4.4 Al–O (1.75 Å) and 1.5 Sr–S (2.97 Å) bonds per nm², for the two new faces together.", "The slab's two sides differ, so its energy and stress are their means, and any pair of numbers is in the order of the terminations.", "The slab is bare and stoichiometric. A learned potential (PET-OMat) chose its cut.", "The remaining notes are on the crystal's structure and ground state.", "The gap in r²SCAN is typically 20 to 30% too narrow, by our tests."], "caution": "Some of these results are doubtful; see the notes after them.", "structure": {"cell": {"a": 9.273}, "sites": [["Sr", "8c", 0.1848, 0.1848, 0.1848], ["Al", "12d", 0.25, 0.5, 0], ["O", "24g", 0.1521, 0.1521, 0.4474], ["S", "2a", 0, 0, 0]], "relaxed_in": "r²SCAN", "starting_structure": "a calculated one from the Materials Project", "slab": {"atoms": 138, "thickness_A": 17.6, "surface_cell": {"a": 9.27, "b": 15.38, "gamma": 107.5}}}, "values": {"mean_surface_energy_J_per_m2": null, "ionisation_energy_eV": null, "electron_affinity_eV": null}, "ground_state": {"method": "r²SCAN", "program": "dft", "energy_above_hull_meV_per_atom": 9, "magnetic_order": "none"}, "notes_on_the_results": {"notes": ["As cut, the slab has an electric field inside, from a polar cut or from charge that passes between its sides, and it wasn't relaxed. Another termination of this face needn't have one. Such a field tilts a slab's levels, and makes its energy depend on its thickness. So its figures are unreliable, and none is given as a value."], "on_the_method": {"known_error": "None applies, since it gives no value."}}, "run_times": {"this_property": ["The learned potential PET-OMat, first guess at the structure, which DFT may not use (23 atoms): 11 s on 4 vCPUs (AMD EPYC).", "The learned potential PET-OMat, screening and relaxations of candidate slabs, 6 runs: from 83 s (at most 128 atoms, 1 face) to 7.5 min (at most 200 atoms, 1 face) on 16 vCPUs, summing to 19 min.", "r²SCAN single point, 22 runs: from 11 s (23 atoms, 36 k-points) to 9.5 min (138 atoms, 24 k-points, cell with vacuum) on 16 vCPUs (AMD EPYC), summing to 54 min.", "r²SCAN single point, 3 runs (23 atoms): from 18 s to 37 s (both of those: 54 k-points) on 4 vCPUs (AMD EPYC), summing to 79 s.", "r²SCAN relaxation in a fixed cell (69 atoms, 4 k-points, cell with vacuum, 21 steps): 2.5 min on 16 vCPUs (AMD EPYC).", "r²SCAN single point with band energies (23 atoms, 3×3×3 k-mesh, bands at 1 k-point): 12 s on 4 vCPUs (AMD EPYC).", "HSE06 single point with band energies (23 atoms, 3×3×3 k-mesh, bands at 1 k-point): 35 s on 16 vCPUs (AMD EPYC).", "Together these used 20 vCPU-hours.", "These runs were for 8 cuts of its faces together."]}}